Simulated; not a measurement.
{"formula": "MnRh5Ga4", "space_group": "P4/mmm", "property": "electric field gradients and quadrupole couplings", "method": {"name": "r²SCAN", "program": "dft", "known_error": "In our tests on 74 crystals, none a known magnet or with a U, 83 quadrupole couplings lay typically 10% from the measured ones, but small ones can be far off, and in four salts with nearly degenerate d orbitals Fe's Mössbauer splittings were mostly 1.6 to 3 times too large."}, "notes": ["The gradients are for atoms at rest. Vzz is the tensor's principal value of largest size. A coupling is the size of eQVzz/h, for the isotope's tabulated quadrupole moment Q (Stone, IAEA, INDC(NDS)-0833, 2021). A site's number counts its element's sites in the structure's order.", "The gradients are those of the magnetic state, whose order, uneven filling of the orbitals or slight distortion can give a site a gradient or an asymmetry that the structure's symmetry forbids. Where it makes a site's atoms differ, the largest is given. An NQR line leaves out the hyperfine field of that order, which would split it.", "The remaining notes are on the crystal's structure and ground state.", "r²SCAN can give a metal moments that are too large, or that the real one lacks, and can choose the wrong order."], "caution": "Some of these results are doubtful; see the notes after them.", "values": {"sites": {"Mn": {"Vzz_1e21_V_per_m2": 1.56, "asymmetry": 0.0, "isotope": "55Mn", "quadrupole_coupling_size_MHz": 12.5, "highest_NQR_line_MHz": 3.75}, "Rh1": {"Vzz_1e21_V_per_m2": -1.88, "asymmetry": 0.0}, "Rh2": {"Vzz_1e21_V_per_m2": 0.65, "asymmetry": 0.0}, "Rh3": {"Vzz_1e21_V_per_m2": -1.87, "asymmetry": 0.0}, "Ga1": {"Vzz_1e21_V_per_m2": -0.67, "asymmetry": 0.0, "Vzz_axis": "along c", "isotope": "69Ga", "quadrupole_coupling_size_MHz": 2.75, "highest_NQR_line_MHz": 1.38}, "Ga2": {"Vzz_1e21_V_per_m2": 0.04, "asymmetry": 0.0, "Vzz_axis": "along c", "isotope": "69Ga", "quadrupole_coupling_size_MHz": 0.166, "highest_NQR_line_MHz": 0.083}}}, "structure": {"cell": {"a": 3.012, "c": 15.033}, "sites": [["Mn", "1a", 0, 0, 0], ["Rh", "1d", 0.5, 0.5, 0.5], ["Rh", "2h", 0.5, 0.5, 0.1057], ["Rh", "2h", 0.5, 0.5, 0.3025], ["Ga", "2g", 0, 0, 0.1981], ["Ga", "2g", 0, 0, 0.3997]], "relaxed_in": "r²SCAN", "starting_structure": "a calculated one from the Alexandria database"}, "ground_state": {"method": "r²SCAN", "program": "dft", "energy_above_hull_meV_per_atom": 30, "magnetic_order": "ferromagnetic"}, "notes_on_the_results": {"notes": ["By Löwdin's projections, Ga1's p orbital along the axis of Vzz holds 0.79 electrons, and the two across it 0.73 each on average; Ga2's p orbital along the axis of Vzz holds 0.72 electrons, and the two across it 0.72 each on average. These counts move charge from anions to cations, so they compare only between sites with like neighbours, and to about 0.03 electron. In our tests an imbalance of under 0.2 electron followed the gradient poorly.", "At Mn, Rh1, Rh2 and Rh3, a coarser mesh of k-points may change the gradient by up to a quarter, or by 0.04 × 10²¹ V/m² where it is small."]}, "run_times": {"this_property": ["r²SCAN single point with electric field gradients, 2 runs (10 atoms, spin-polarised): 42 s (1,350 k-points) and 63 s (2,888 k-points) on 16 vCPUs (AMD EPYC).", "r²SCAN single point (10 atoms, 648 k-points, spin-polarised): 1.8 min on 4 vCPUs (AMD EPYC).", "Together these used 35 vCPU-minutes."]}}